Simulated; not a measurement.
{"material": "amorphous SiO₂/largely crystalline HfO₂ with an oxide layer of 50% La and 50% Pr", "family": "dipole layers between amorphous silica and largely crystalline hafnia", "design": {"dopant": "Pr", "codopant": "La", "share": 50}, "added_cations_1e14_per_cm2": {"La": 3.63, "Pr": 3.63}, "method": "Learned potentials made this structure. NEP89 quenched the two films, and PET-MAD relaxed them, and then, with every mass set to 25 u, melted the middle of the stack at 5000 K, held it at 3200 K for 4.5 ps, cooled it to 1400 K in 9 ps and then to 100 K, and relaxed it. r²SCAN in our DFT code at 500 eV (PAW, Γ point, dipole correction) then relaxed it for up to 12 steps, towards 0.12 eV/Å. Atoms tagged 0 stayed where the potentials put them, and those tagged 2 moved as one body. The undoped stacks' and crystalline oxides' values were calculated beforehand in our DFT code, with the same PAW files. A threshold shift is the vacuum step of a blank, which is the same stack with a layer of HfO₂, less this stack's. The learned potential is poor for open 4f shells, so it melted La in place of Pr, and only the DFT relaxation tells the two apart. There Pr is trivalent, with its 4f electrons held in the core, so their levels are left out of the gap.", "check_against_measurements": "This method missed its check: for six elements, differences between mean shifts were 0.32 V off, where 0.25 was allowed and predicting no change gives 0.44. That supports a large change's direction, and not its size. The other quantities are unchecked. No measured shift was compared for Pr.", "limits": "There is no silicon channel, gate metal or fixed charge, and the layer was put at the interface by hand. The potentials have no explicit long-range electrostatics. PET-MAD's energies favour large dipoles more than r²SCAN's do, so it probably exaggerates differences between layers. The slab's free faces can set its gap. The melt's height is fixed by an assumed volume for each oxide, which the added thickness mostly repeats.", "note": "This is one small glass. Its step scatters from glass to glass by 0.6 to 1.2 V, depending on the layer, so only the mean of many is a prediction. A state's shares are as our DFT code divides it among the atoms, and another division would give other shares.", "caution": "Some of these results are doubtful; see the notes after them.", "zero_of_the_shifts": "The blank only adds HfO₂ to HfO₂, which should shift nothing, yet its vacuum step lies 0.26 ± 0.05 V from that of the stack with no layer, for an unknown cause. So the zero of these shifts is unsure by about that much, and those from the blank were mostly more negative than the measured ones.", "threshold_shift_of_all_cells_V": {"mean": -0.665, "standard_error": 0.074, "cells": 126, "mean_from_the_stack_with_no_layer": -0.4}, "r2SCAN": {"vacuum_step_hafnia_less_silica_eV": -0.957, "slab_gap_eV": 4.058, "highest_filled_state_shares": {"Si": 0.01, "O": 0.95, "Hf": 0.03, "Pr": 0.01, "La": 0.01}, "lowest_empty_state_shares": {"Si": 0.0, "O": 0.4, "Hf": 0.59, "Pr": 0.0, "La": 0.0}, "threshold_shift_V": -1.135, "largest_force_left_eV_per_angstrom": 0.189, "dopants": {"La": {"effective_coordination_number": 5.24, "oxygen_bond_angstrom": 2.42, "share_of_its_oxygens_on_Si": 0.55, "share_of_its_oxygens_on_Hf": 0.64}, "Pr": {"effective_coordination_number": 6.06, "oxygen_bond_angstrom": 2.44, "share_of_its_oxygens_on_Si": 0.71, "share_of_its_oxygens_on_Hf": 0.33}}, "Si_O_Si_bridges": 39, "oxygens_on_one_Si": 18, "O_O_bonds": 0}, "structure_from_the_learned_potentials": {"cell_angstrom": [10.5, 10.5, 30.0], "elements": "Si O Si Si Si O O O O Si O O Si O O O O O Si O O Si O O Si Si O Si O Si O O O O Si O O Si O Si O O O Si Si O Si Si Si O Si O O O Si O O O O O O O O Si O O O O O Si O O O Hf Hf Hf Hf Hf Hf O Hf O Hf O O O O O Hf Hf O O O O Hf O O O Hf O O O O O Hf O O O O Hf Hf Hf Hf O O O O O O O O Hf O Hf O O O Hf O O O O Hf O O O O Hf O Hf O O Hf O O Pr La La O O O Pr O Pr Pr O O O O O O La La O", "tags": "11110110001110111110001100100110001001000111100100111100011001000011011112122121111121212221122221111212121121221211221111211221112211222222122211111111111111111111", "positions_angstrom": [[10.226, 5.278, 13.603], [0.312, 6.601, 12.774], [8.598, 8.909, 12.076], [2.668, 7.902, 9.584], [8.864, 7.868, 6.633], [10.202, 1.75, 11.917], [0.293, 4.075, 12.636], [5.533, 2.681, 6.97], [7.373, 4.471, 6.33], [2.384, 2.802, 9.186], [8.123, 8.031, 13.264], [9.25, 3.849, 10.546], [4.601, 4.89, 12.102], [10.433, 10.126, 8.861], [3.273, 9.389, 9.591], [8.608, 1.196, 10.024], [7.948, 8.496, 10.635], [3.17, 1.579, 9.946], [8.47, 7.329, 9.654], [9.747, 3.645, 5.681], [7.304, 3.575, 8.774], [9.928, 2.061, 6.061], [4.924, 3.422, 12.892], [10.005, 7.032, 10.187], [4.35, 5.27, 9.09], [6.373, 3.944, 7.48], [1.96, 7.676, 11.047], [0.784, 9.171, 7.849], [3.167, 4.187, 8.971], [4.114, 2.869, 14.279], [5.284, 6.001, 13.064], [6.188, 0.344, 5.951], [8.029, 0.079, 7.797], [1.421, 7.861, 8.534], [0.049, 3.265, 11.3], [2.064, 2.247, 7.722], [4.922, 0.519, 8.304], [6.935, 7.62, 17.943], [10.311, 8.581, 6.712], [8.949, 4.845, 6.463], [3.718, 6.763, 9.169], [4.898, 2.506, 18.075], [0.632, 5.232, 14.904], [8.484, 4.524, 9.314], [4.138, 0.274, 9.691], [1.906, 10.106, 7.165], [2.13, 1.106, 6.589], [8.612, 1.383, 11.63], [5.07, 1.144, 6.804], [5.334, 5.141, 7.821], [4.089, 8.959, 14.961], [5.385, 2.122, 15.039], [5.116, 0.121, 10.925], [7.775, 5.888, 9.825], [7.746, 10.481, 6.191], [3.649, 1.097, 6.005], [9.071, 6.394, 5.958], [5.089, 4.926, 10.521], [7.603, 2.32, 12.432], [9.815, 1.931, 7.69], [0.899, 1.515, 5.59], [7.804, 1.146, 16.171], [9.45, 4.824, 8.02], [9.256, 0.728, 8.629], [8.181, 7.773, 8.118], [7.981, 8.925, 5.751], [3.016, 5.083, 12.202], [8.213, 10.462, 12.332], [8.751, 1.072, 5.474], [0.407, 7.51, 11.446], [10.273, 8.962, 11.928], [1.158, 3.118, 10.173], [10.424, 0.421, 18.228], [7.098, 9.212, 24.097], [3.439, 7.626, 17.549], [8.848, 6.627, 22.998], [5.346, 1.376, 22.996], [3.535, 5.684, 20.291], [5.346, 6.625, 22.999], [1.666, 6.278, 20.874], [7.15, 5.74, 20.383], [8.657, 5.195, 13.885], [3.47, 2.111, 19.474], [4.15, 5.65, 18.264], [1.845, 0.006, 24.467], [10.333, 2.696, 19.489], [0.101, 5.219, 22.519], [9.76, 3.1, 16.327], [0.098, 9.214, 24.098], [1.846, 6.626, 23.003], [0.094, 10.468, 22.514], [1.96, 1.05, 20.785], [7.488, 3.105, 18.169], [3.595, 10.463, 22.512], [0.098, 3.962, 24.1], [7.098, 2.489, 22.708], [1.845, 2.812, 24.523], [5.353, 6.485, 20.958], [8.997, 1.859, 17.559], [3.507, 9.687, 16.33], [9.052, 6.37, 20.883], [8.848, 8.063, 24.525], [0.041, 5.379, 18.726], [5.346, 0.004, 24.468], [7.559, 9.812, 20.439], [0.098, 7.744, 22.708], [7.235, 0.606, 18.954], [7.692, 8.066, 19.334], [8.845, 0.005, 24.472], [3.832, 9.485, 20.537], [8.848, 1.376, 22.997], [3.598, 9.212, 24.096], [0.02, 0.807, 20.244], [1.847, 8.066, 24.526], [3.702, 0.055, 18.907], [3.349, 7.75, 19.661], [7.099, 10.462, 22.512], [3.596, 7.738, 22.71], [5.661, 9.237, 20.722], [9.594, 9.472, 20.34], [5.228, 1.605, 20.815], [5.703, 4.365, 17.737], [0.097, 2.496, 22.705], [10.303, 4.513, 20.44], [8.331, 4.001, 20.562], [7.098, 7.739, 22.709], [8.844, 5.254, 24.469], [1.764, 0.12, 17.215], [8.598, 1.276, 20.934], [2.196, 6.399, 16.678], [5.347, 2.812, 24.522], [3.593, 5.211, 22.516], [6.962, 2.493, 20.066], [5.491, 8.348, 17.804], [7.095, 5.213, 22.514], [3.596, 2.489, 22.709], [5.345, 5.253, 24.472], [3.596, 3.96, 24.099], [8.849, 2.813, 24.525], [1.844, 1.378, 22.994], [2.68, 3.881, 19.922], [5.347, 8.063, 24.523], [7.097, 3.96, 24.097], [1.847, 5.255, 24.479], [1.656, 8.747, 17.966], [5.709, 0.764, 12.905], [5.715, 0.423, 16.989], [0.017, 7.648, 19.252], [5.809, 4.181, 19.937], [6.878, 5.995, 18.352], [2.969, 8.907, 13.8], [2.738, 6.174, 14.17], [6.383, 4.717, 15.912], [7.712, 3.198, 14.811], [1.338, 4.238, 16.965], [7.79, 7.793, 16.618], [4.37, 7.441, 15.504], [5.505, 9.651, 14.633], [0.957, 0.302, 15.449], [3.293, 1.574, 13.654], [2.25, 1.978, 17.809], [1.506, 0.216, 13.39], [6.827, 6.84, 14.658], [3.286, 3.94, 15.127]]}, "structure_after_r2SCAN": {"cell_angstrom": [10.5, 10.5, 30.0], "elements": "Si O Si Si Si O O O O Si O O Si O O O O O Si O O Si O O Si Si O Si O Si O O O O Si O O Si O Si O O O Si Si O Si Si Si O Si O O O Si O O O O O O O O Si O O O O O Si O O O Hf Hf Hf Hf Hf Hf O Hf O Hf O O O O O Hf Hf O O O O Hf O O O Hf O O O O O Hf O O O O Hf Hf Hf Hf O O O O O O O O Hf O Hf O O O Hf O O O O Hf O O O O Hf O Hf O O Hf O O Pr La La O O O Pr O Pr Pr O O O O O O La La O", "tags": "11110110001110111110001100100110001001000111100100111100011001000011011112122121111121212221122221111212121121221211221111211221112211222222122211111111111111111111", "positions_angstrom": [[10.28, 5.379, 13.558], [0.371, 6.705, 12.748], [8.631, 8.988, 12.032], [2.683, 7.915, 9.566], [8.864, 7.868, 6.633], [10.231, 1.809, 11.899], [0.312, 4.164, 12.587], [5.533, 2.681, 6.97], [7.373, 4.471, 6.33], [2.384, 2.802, 9.186], [8.239, 8.089, 13.229], [9.244, 3.868, 10.533], [4.643, 4.99, 12.062], [10.433, 10.126, 8.861], [3.275, 9.405, 9.56], [8.626, 1.224, 10.017], [7.952, 8.542, 10.613], [3.152, 1.572, 9.952], [8.466, 7.35, 9.658], [9.747, 3.645, 5.681], [7.304, 3.575, 8.774], [9.928, 2.061, 6.061], [5.062, 3.574, 12.881], [10.005, 7.058, 10.179], [4.35, 5.27, 9.09], [6.373, 3.944, 7.48], [1.98, 7.715, 11.026], [0.784, 9.171, 7.849], [3.167, 4.187, 8.971], [4.204, 3.026, 14.238], [5.287, 6.178, 12.958], [6.188, 0.344, 5.951], [8.029, 0.079, 7.797], [1.421, 7.861, 8.534], [0.061, 3.33, 11.276], [2.064, 2.247, 7.722], [4.922, 0.519, 8.304], [7.058, 7.786, 17.788], [10.311, 8.581, 6.712], [8.949, 4.845, 6.463], [3.718, 6.763, 9.169], [5.034, 2.68, 17.912], [0.721, 5.343, 14.829], [8.473, 4.543, 9.309], [4.144, 0.278, 9.693], [1.906, 10.106, 7.165], [2.13, 1.106, 6.589], [8.648, 1.439, 11.617], [5.07, 1.144, 6.804], [5.334, 5.141, 7.821], [4.16, 9.096, 14.776], [5.472, 2.264, 14.986], [5.126, 0.129, 10.915], [7.774, 5.907, 9.833], [7.746, 10.481, 6.191], [3.649, 1.097, 6.005], [9.071, 6.394, 5.958], [5.134, 4.948, 10.487], [7.662, 2.408, 12.41], [9.815, 1.931, 7.69], [0.899, 1.515, 5.59], [7.919, 1.274, 15.991], [9.45, 4.824, 8.02], [9.256, 0.728, 8.629], [8.181, 7.773, 8.118], [7.981, 8.925, 5.751], [3.054, 5.096, 12.147], [8.208, 10.529, 12.305], [8.751, 1.072, 5.474], [0.424, 7.584, 11.406], [10.297, 9.055, 11.828], [1.147, 3.139, 10.142], [10.545, 0.613, 18.013], [7.233, 9.423, 23.888], [3.498, 7.782, 17.368], [8.983, 6.839, 22.789], [5.481, 1.587, 22.786], [3.666, 5.87, 20.093], [5.481, 6.836, 22.79], [1.832, 6.377, 20.703], [7.278, 5.938, 20.199], [8.708, 5.315, 13.812], [3.596, 2.285, 19.284], [4.264, 5.841, 18.034], [1.98, 0.218, 24.257], [10.496, 2.924, 19.317], [0.236, 5.43, 22.309], [9.861, 3.243, 16.139], [0.232, 9.426, 23.888], [1.981, 6.837, 22.793], [0.228, 10.68, 22.304], [2.103, 1.216, 20.568], [7.602, 3.298, 17.947], [3.73, 10.675, 22.302], [0.232, 4.174, 23.89], [7.233, 2.7, 22.498], [1.979, 3.024, 24.314], [5.483, 6.688, 20.76], [9.095, 2.007, 17.37], [3.604, 9.84, 16.138], [9.196, 6.597, 20.63], [8.983, 8.275, 24.315], [0.157, 5.647, 18.466], [5.481, 0.216, 24.259], [7.67, 10.032, 20.271], [0.233, 7.956, 22.498], [7.36, 0.795, 18.759], [7.685, 8.241, 19.226], [8.98, 0.216, 24.263], [3.914, 9.663, 20.344], [8.983, 1.588, 22.788], [3.732, 9.423, 23.887], [0.147, 1.009, 20.035], [1.982, 8.277, 24.317], [3.817, 0.223, 18.686], [3.514, 7.923, 19.454], [7.234, 10.673, 22.303], [3.731, 7.95, 22.501], [5.744, 9.48, 20.524], [9.686, 9.664, 20.036], [5.372, 1.832, 20.618], [5.785, 4.546, 17.562], [0.231, 2.708, 22.495], [10.458, 4.843, 20.216], [8.47, 4.218, 20.341], [7.233, 7.95, 22.499], [8.979, 5.466, 24.26], [1.894, 0.3, 17.034], [8.731, 1.477, 20.726], [2.244, 6.591, 16.516], [5.482, 3.024, 24.312], [3.728, 5.423, 22.307], [7.106, 2.718, 19.861], [5.656, 8.494, 17.46], [7.229, 5.424, 22.304], [3.731, 2.701, 22.499], [5.48, 5.465, 24.262], [3.73, 4.172, 23.89], [8.983, 3.024, 24.316], [1.979, 1.589, 22.784], [2.826, 4.073, 19.629], [5.482, 8.275, 24.313], [7.232, 4.172, 23.888], [1.982, 5.467, 24.269], [1.724, 8.936, 17.799], [5.75, 0.966, 12.829], [5.802, 0.582, 16.847], [-0.309, 7.946, 18.447], [5.933, 4.389, 19.736], [7.0, 6.167, 18.146], [3.013, 9.018, 13.643], [2.765, 6.332, 14.061], [6.443, 4.907, 15.732], [7.784, 3.336, 14.724], [1.431, 4.363, 16.859], [8.17, 7.978, 16.656], [4.417, 7.575, 15.316], [5.584, 9.76, 14.419], [1.076, 0.447, 15.275], [3.41, 1.736, 13.571], [2.384, 2.161, 17.598], [1.611, 0.369, 13.22], [6.836, 6.98, 14.564], [3.39, 4.115, 15.076]]}, "notes_on_the_results": {"known_limit": "Where our DFT code holds a lanthanide's 4f shell in the core, it uses pslibrary's PAW files with an added f projector. That projector was set by agreement with VASP, so a repeat in VASP isn't wholly independent. "}, "run_times": ["melt and quench of 2 cells with the learned potential PET-MAD, 64 runs (164 atoms): 2,612 to 6,873 s each on 4 vCPUs (AMD EPYC, Intel Xeon).", "r²SCAN relaxation in our DFT code, 126 runs (164 atoms): 172 to 1,145 s each on 16 vCPUs (AMD EPYC, Intel Xeon).", "HSE06 single point in our DFT code, 4 runs (164 atoms): 485 to 807 s each on 16 vCPUs (AMD EPYC, Intel Xeon)."]}